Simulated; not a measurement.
{"formula": "NaCa4F10", "space_group": "C2/m", "property": "relaxed structure and formation energy", "method": {"name": "r²SCAN", "program": "dft", "known_error": "On oxides and halides in our tests, it missed measured formation enthalpies by 0.07 eV per atom and volumes by 1% on average. Its competing phases and elements may have used any of our builds. Put on one zero, their energies agreed within 0.13 meV per atom in nine of ten, but about one magnetic run in fifty ended in another state."}, "notes": ["A learned potential took the relaxation's first steps, and DFT finished it. No distortion of lower symmetry was looked for, except any that an order of spins or orbitals brings, so the crystal may be unstable against one.", "The hull is built from a list of measured and predicted phases of these elements, in the same method. Most of those were relaxed by a learned potential and then loosely by DFT, which in a few left the potential's cell as it was.", "A label such as Ca1 counts that element's sites, in the structure's order.", "The formation energy is relative to bcc Na, fcc Ca and F₂ molecules.", "Where the moments lie on non-metals, the gap in r²SCAN can be far narrower than a hybrid functional's.", "r²SCAN can choose the wrong magnetic order, or give one to a crystal that really has none."], "caution": "Some of these results are doubtful; see the notes after them.", "structure": {"cell": {"a": 6.575, "b": 3.911, "c": 15.519, "beta": 94.65}, "sites": [["Na", "2a", 0, 0, 0], ["Ca", "4i", 0.1844, 0, 0.6014], ["Ca", "4i", 0.4464, 0, 0.1961], ["F", "4i", 0.1021, 0, 0.146], ["F", "4i", 0.1595, 0, 0.4493], ["F", "4i", 0.2093, 0, 0.753], ["F", "4i", 0.3825, 0, 0.0399], ["F", "4i", 0.4717, 0, 0.3479]], "relaxed_in": "r²SCAN", "before_relaxation": {"source": "a calculated one from the Alexandria database", "space_group": "R-3m", "cell": {"a": 3.907, "c": 47.525}, "sites": [["Na", "3a", 0, 0, 0], ["Ca", "6c", 0, 0, 0.1999], ["Ca", "6c", 0, 0, 0.3996], ["F", "6c", 0, 0, 0.0511], ["F", "6c", 0, 0, 0.1499], ["F", "6c", 0, 0, 0.2501], ["F", "6c", 0, 0, 0.3502], ["F", "6c", 0, 0, 0.4498]]}}, "values": {"formation_energy_eV_per_atom": -3.772, "energy_above_hull_meV_per_atom": 20, "cohesive_energy_eV_per_atom": 4.99, "band_gap_eV": 1.38, "gap_is_direct": false, "least_direct_gap_eV": 1.47, "density_g_per_cm3": 3.12, "volume_Å3_per_atom": 13.26, "magnetic_order": "ferromagnetic", "kind_of_order_is_decided_in_this_method": false, "net_moment_μB_per_formula_unit": 1.0, "dimensions_of_bonding": 3, "is_polar": false, "nearest_neighbours_Å": {"F–F": 2.06, "Na–F": 2.21, "Ca–F": 2.33}, "neighbours": {"Na": "8 F (4 at 2.21, 2 at 2.31 and 2 at 2.54 Å) [distorted NaF₈ cube]", "Ca1 and Ca2": "8 F at 2.33 to 2.43 Å [CaF₈ cube]", "F1": "1 Na at 2.31 Å and 3 Ca (1 at 2.33 and 2 at 2.37 Å)", "F2, F3 and F5": "4 Ca at 2.33 to 2.37 Å", "F4": "1 F at 2.06 Å, 3 Na (2 at 2.21 and 1 at 2.54 Å) and 1 Ca at 2.43 Å"}, "shortest_distances_of_other_pairs_Å": {"Na–Ca": 3.66, "Ca–Ca": 3.81, "Na–Na": 3.83}, "lowest_mixture_of_other_formulas": [{"formula": "CaF2", "space_group": "Fm-3m", "share_of_atoms": 0.8, "formation_energy_eV_per_atom": -4.245, "structure_is_from": "the Materials Project"}, {"formula": "NaF", "space_group": "Fm-3m", "share_of_atoms": 0.133, "formation_energy_eV_per_atom": -2.951, "structure_is_from": "the Materials Project"}, {"formula": "F2", "space_group": "C2/c", "share_of_atoms": 0.067, "formation_energy_eV_per_atom": -0.048, "structure_is_from": "the Materials Project"}], "energy_above_that_mixture_meV_per_atom": 20}, "notes_on_the_results": {"notes": ["The crystal's relaxation began in space group R-3m with 15 atoms in the primitive cell, and didn't keep that symmetry.", "Through its 8 F, Na shares edges with 6 Na and 6 Ca. Through its 8 F, Ca1 shares edges with 12 Ca. Through its 8 F, Ca2 shares edges with 3 Na and 9 Ca.", "No other structure of this formula was found to lie lower.", "The magnetic order is undecided, since the lowest states are too close to rank with confidence.", "The gap depends on the order: in r²SCAN and on the same k-points, another state, with opposed spins and no net moment, has a gap that is 0.09 eV wider.", "The band gap is indirect, from the zone-boundary point k = (1, 0, −0.5) to the zone-boundary point k = (0, 0, 0.5). Both edges of the gap belong to the minority spin. The least direct gap within one spin lies at the zone-boundary point k = (1, 0, −0.5). Here k is in the reciprocal axes of the conventional cell."]}, "run_times": {"relaxation_and_ground_state": ["The learned potential PET-MAD, first guess at the structure, which DFT may not use (15 atoms): 10 s on 4 vCPUs (AMD EPYC).", "r²SCAN single point, 5 runs (15 atoms): from 9 s (121 k-points, light settings) to 34 s (121 k-points, spin-polarised, light settings) on 4 vCPUs (Intel Xeon), summing to 93 s.", "r²SCAN single point, 11 runs (spin-polarised): from 8 s to 22 s (both of those: 30 atoms, 64 k-points, light settings) on 16 vCPUs, summing to 2.9 min.", "r²SCAN relaxation, 2 runs (spin-polarised): 20 s (15 atoms, 200 k-points, 6 steps) and 39 s (30 atoms, 48 k-points, 9 steps) on 16 vCPUs (Intel Xeon).", "r²SCAN single point with band energies, 2 runs (15 atoms, 200 k-points, spin-polarised): 17 s (bands at 10 k-points) and 28 s (bands at 86 k-points) on 16 vCPUs (Intel Xeon).", "Together these used 80 vCPU-minutes."]}}